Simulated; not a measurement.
{"formula": "MgO", "space_group": "Fm-3m", "property": "the elastic constants, and the bulk, shear and Young's moduli", "method": {"name": "small strains, starting from the crystal as relaxed in r²SCAN", "program": "our DFT code", "run_in": "r²SCAN", "as_run": ["Our DFT code strained the relaxed crystal, in r²SCAN."], "in_general": "The cell is strained slightly along each independent direction, its atoms are relaxed, and the elastic constants are read from the stresses, in the ground state's own method and magnetic order. The moduli are Hill's means for a dense polycrystal at 0 K. They say how a perfect crystal gives at first, and nothing of when it yields or breaks. Our DFT code, VASP or ABINIT gives the forces and stresses, and our own scripts fit the constants to them. Outside our DFT code they also relax the atoms, and they correct VASP's stress for its cutoff."}, "notes": ["Our DFT code strained the relaxed crystal, in r²SCAN."], "structure": {"cell": {"a": 4.204}, "sites": [["Mg", "4a", 0, 0, 0], ["O", "4b", 0.5, 0.5, 0.5]], "relaxed_in": "r²SCAN", "starting_structure": "a measured one from the Crystallography Open Database"}, "values": {"bulk_modulus_in_GPa": 167, "shear_modulus_in_GPa": 135, "Young's_modulus_in_GPa": 319}, "notes_on_the_results": {"notes": ["Elastic constants in GPa (atoms relaxed under strains of about 1%): C₁₁ = 311, C₁₂ = 94.7, C₄₄ = 157.", "A polycrystal, by Hill's mean: bulk modulus 167 GPa, shear modulus 135 GPa, Young's modulus 319 GPa, Poisson's ratio 0.18."]}, "run_times": {"this_calculation": ["Our DFT code, r²SCAN relaxation in a fixed cell for the elastic constants, 2 runs (2 atoms, 10×10×10 k-mesh, 1 step): 2 to 7 s each on 4 vCPUs (Intel Xeon)."]}}